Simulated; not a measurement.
{"formula": "SrSi(PO4)2", "space_group": "C2/m", "property": "lattice thermal conductivity", "of": {"temperature_K": 300}, "method": {"name": "harmonic phonons by finite displacements in r²SCAN", "program": "Our DFT code for the forces and phonopy 4.13 for the interpolation, with our own scripts for the force constants and sums", "known_error": "In our tests of r²SCAN, 11 of 136 crystals with a measured structure had an imaginary mode, and in 7 crystals whose lowest mode was at 20i to 73i cm⁻¹, VASP's lay within 9 cm⁻¹ of it."}, "notes": ["Wavevectors q are in the reciprocal axes of the conventional cell.", "The remaining notes are on the crystal's structure and ground state.", "The gap in r²SCAN is typically 20 to 30% too narrow, by our tests."], "caution": "Some of these results are doubtful; see the notes after them.", "values": {"conductivity_W_per_m_K": null}, "structure": {"cell": {"a": 7.774, "b": 4.973, "c": 7.264, "beta": 94.26}, "sites": [["Sr", "2a", 0, 0, 0], ["Si", "2c", 0, 0, 0.5], ["P", "4i", 0.3654, 0, 0.7017], ["O", "4i", 0.2199, 0, 0.5502], ["O", "4i", 0.3135, 0, 0.8977], ["O", "8j", 0.0213, 0.2471, 0.3238]], "relaxed_in": "r²SCAN", "starting_structure": "a calculated one from the Open Quantum Materials Database"}, "ground_state": {"method": "r²SCAN", "program": "our DFT code", "energy_above_hull_meV_per_atom": 0, "magnetic_order": "none"}, "notes_on_the_results": {"notes": ["No conductivity was calculated, since the Boltzmann equation needs every phonon to be real.", "There are imaginary modes at 1 of the 6 wavevectors that were calculated. The lowest calculated mode is 40i cm⁻¹ at q = (1, 0, 1/2). It has 59% of its kinetic energy on Sr and 39% on O, and moves the atoms mostly along b. Sr moves furthest. So the crystal would distort at 0 K, unless zero-point motion prevents it. Heat can make such a structure stable, which harmonic phonons can't show."]}, "run_times": {"this_property": ["Our DFT code, r²SCAN single point, 27 runs (12 atoms, 120 k-points): 11 to 18 s each on 4 vCPUs (AMD EPYC), summing to 7.2 min.", "Our DFT code, r²SCAN single point, 74 runs (24 atoms, 60 k-points): 7 to 14 s each on 16 vCPUs (AMD EPYC), summing to 13 min.", "Our DFT code, r²SCAN DFPT permittivity and Born charges with their ground state (12 atoms, 64 k-points, further k-points of its own for the field's response): 11 s on 16 vCPUs (AMD EPYC).", "phonopy, phonon spectrum and thermal properties from given force constants (12 atoms): 11 s on 4 vCPUs (Intel Xeon).", "phonopy, phonon density of states from given force constants (12 atoms): 4 s on 4 vCPUs (Intel Xeon).", "Together these used 3.9 vCPU-hours."]}}